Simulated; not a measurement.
{"formula": "Mg3Sn5", "space_group": "Cmmm", "property": "Bader charges", "method": {"name": "r²SCAN, with Bader's analysis of the density", "program": "our DFT code", "known_error": "In our tests on over 100 crystals, our DFT code's and VASP's mean charges of an element differed by 0.01 e in the median, and by about 0.3 e at most, in perchlorates, where our DFT code's match a calculation with all the electrons."}, "notes": ["Sites are numbered by element in the order of the structure's list, and are given only where an element's atoms differ by 0.05 e or more.", "A Bader charge is not an oxidation state: in a salt it's usually smaller, and in an alloy it also counts how the atoms share the space.", "Our own script averages the atoms' charges, and gives any maximum of the density on a bond between two like atoms of a non-metal or metalloid to those atoms.", "Electrons between the atoms, as in an electride, count as an atom's unless the density has a maximum there.", "The values leave out spin–orbit coupling.", "The remaining notes are on the crystal's structure and ground state.", "r²SCAN puts grey tin, the reference for Sn, about 0.1 eV per atom too far below white tin, the metal (against the real difference in Mehl et al., arXiv:2010.07168). So a metal's formation energy can be about 0.1 eV too high for each Sn atom, as our fit to measured intermetallics also finds, with a wide scatter. That changes its energy above the hull only where elemental Sn is a competing phase."], "values": {"mean_charges_e": {"Mg": 1.48, "Sn": -0.89}, "charges_of_unlike_sites_e": {"Sn1": -1.07, "Sn2": -0.6, "Sn3": -1.09}, "mean_basin_volumes_Å3": {"Mg": 7.9, "Sn": 34.6}}, "structure": {"cell": {"a": 8.387, "b": 9.208, "c": 5.101}, "sites": [["Mg", "2a", 0, 0, 0], ["Mg", "4h", 0.3057, 0, 0.5], ["Sn", "2b", 0.5, 0, 0], ["Sn", "4e", 0.25, 0.25, 0], ["Sn", "4j", 0, 0.1884, 0.5]], "relaxed_in": "r²SCAN", "starting_structure": "a calculated one from the Alexandria database"}, "ground_state": {"method": "r²SCAN", "program": "our DFT code", "energy_above_hull_meV_per_atom": 151, "magnetic_order": "none"}, "run_times": {"this_property": ["Our DFT code, r²SCAN single point with Bader charges (8 atoms, 448 k-points): 18 s on 4 vCPUs (AMD EPYC)."]}}